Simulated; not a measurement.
{"formula": "NbCuGa2", "space_group": "P4/mmm", "property": "surface energy and work function", "of": {"face": "(1 0 0)", "terminations": ["NbGa, with CuGa at 1.97 Å beneath it as cut", "CuGa, with NbGa at 1.97 Å beneath it as cut"]}, "method": {"name": "r²SCAN on a slab", "program": "dft", "known_error": "In our r²SCAN tests, work functions were 0.2 eV too low on average and up to 0.7 (37 faces of 16 crystals), and five elements' mean surface energies within 21% of measurement; compounds' are untested."}, "notes": ["The surface stress is rough: in our test on one face of a metal, it went from 0.8 to 1.9 N/m with the mesh and the thickness.", "The cut breaks 13.4 Cu–Ga (2.73 Å), 13.4 Ga–Ga (2.79 Å), 13.4 Nb–Cu (2.79 Å) and 13.4 Nb–Ga (2.73 Å) bonds per nm², for the two new faces together.", "The slab's two sides differ, so its energy and stress are their means, and any pair of numbers is in the order of the terminations.", "The slab is bare and stoichiometric. A learned potential (PET-OMat) chose its cut and starting positions, from which r²SCAN relaxed it, with its middle held. A reconstruction may have been missed, and no other thickness was tried."], "structure": {"cell": {"a": 3.943, "c": 3.772}, "sites": [["Nb", "1a", 0, 0, 0], ["Cu", "1c", 0.5, 0.5, 0], ["Ga", "2e", 0, 0.5, 0.5]], "relaxed_in": "r²SCAN", "starting_structure": "a calculated one from the Alexandria database", "slab": {"atoms": 16, "thickness_A": 15.8, "surface_cell": {"a": 3.77, "b": 3.94, "gamma": 90.0}}}, "values": {"mean_surface_energy_J_per_m2": 1.76, "work_function_eV": [4.08, 4.47], "mean_tensile_surface_stress_averaged_over_directions_N_per_m": 2.6, "outer_atoms_move_out_from_slab_middle_A": [{"Nb": -0.11, "Ga": 0.17}, {"Cu": -0.05, "Ga": 0.06}]}, "ground_state": {"method": "r²SCAN", "program": "dft", "energy_above_hull_meV_per_atom": 14, "magnetic_order": "none"}, "run_times": {"this_property": ["The learned potential PET-OMat, first guess at the structure, which DFT may not use (4 atoms): 9 s on 4 vCPUs (AMD EPYC).", "The learned potential PET-OMat, screening and relaxations of candidate slabs, 3 runs (at most 112 atoms): from 19 s (1 face) to 2.0 min (13 faces) on 16 vCPUs, summing to 2.7 min.", "r²SCAN relaxation in a fixed cell, 4 runs (cell with vacuum): from 13 s (16 atoms, 100 k-points, 5 steps) to 31 s (28 atoms, 49 k-points, 5 steps) on 16 vCPUs (AMD EPYC), summing to 92 s.", "r²SCAN single point, 3 runs (cell with vacuum): from 27 s (28 atoms, 100 k-points) to 34 s (32 atoms, 100 k-points) on 16 vCPUs, summing to 89 s.", "r²SCAN single point, 5 runs: from 13 s (4 atoms, 3,528 k-points) to 48 s (16 atoms, 196 k-points, cell with vacuum) on 4 vCPUs (AMD EPYC), summing to 2.2 min.", "Together these used 1.7 vCPU-hours.", "These runs were for 4 cuts of its faces together."]}}